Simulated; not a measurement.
{"formula": "C24H22CuN4O10S2", "space_group": "P-1", "property": "band gap", "method": {"name": "HSE06, without phonons or spin–orbit coupling", "program": "dft", "known_error": "In our tests on nine magnetic oxides of copper, HSE06's gap was always wider than the measured one, by 1.4 eV on average."}, "notes": ["The least direct gap is taken within one spin.", "Excitations within a partly filled d shell can absorb light far below this gap.", "Coordinates of k are in the reciprocal axes of the conventional cell.", "The remaining notes are on the crystal's structure and ground state.", "r²SCAN binds monovalent Cu in oxides too weakly against divalent Cu and the metal, by about 0.1 eV for each Cu atom in our test against measurement. So it makes Cu₂O unstable against CuO and Cu, though the real one is stable.", "r²SCAN+rVV10 can choose the wrong magnetic order, or give one to a crystal that really has none."], "caution": "The crystal's structure or ground state is in some doubt; see the notes after the results.", "structure": {"cell": {"a": 7.85, "b": 8.399, "c": 10.743, "alpha": 92.94, "beta": 110.35, "gamma": 112.97}, "sites": [["N", "2i", 0.0998, 0.8638, 0.9181], ["N", "2i", 0.313, 0.2377, 0.3993], ["H", "2i", 0.0069, 0.7883, 0.3031], ["H", "2i", 0.0709, 0.3932, 0.3902], ["H", "2i", 0.1568, 0.8924, 0.5546], ["H", "2i", 0.182, 0.6811, 0.194], ["H", "2i", 0.2311, 0.5593, 0.7282], ["H", "2i", 0.2527, 0.2455, 0.8827], ["H", "2i", 0.2686, 0.355, 0.0131], ["H", "2i", 0.2699, 0.3015, 0.4581], ["H", "2i", 0.3523, 0.907, 0.0879], ["H", "2i", 0.4485, 0.712, 0.9728], ["H", "2i", 0.4707, 0.8777, 0.6936], ["Cu", "1a", 0, 0, 0], ["C", "2i", 0.0252, 0.6732, 0.7152], ["C", "2i", 0.0183, 0.2166, 0.2135], ["C", "2i", 0.1471, 0.7854, 0.3649], ["C", "2i", 0.1949, 0.6458, 0.7819], ["C", "2i", 0.1961, 0.1772, 0.2668], ["C", "2i", 0.2295, 0.8408, 0.5052], ["C", "2i", 0.2463, 0.7256, 0.3036], ["C", "2i", 0.2633, 0.839, 0.9822], ["C", "2i", 0.3156, 0.73, 0.9169], ["C", "2i", 0.4075, 0.8343, 0.5846], ["C", "2i", 0.4267, 0.7199, 0.381], ["C", "2i", 0.4917, 0.2264, 0.4759], ["O", "2i", 0.1759, 0.2595, 0.9334], ["O", "2i", 0.2247, 0.0885, 0.1853], ["O", "2i", 0.3072, 0.3955, 0.615], ["O", "2i", 0.3545, 0.1903, 0.7615], ["O", "2i", 0.3868, 0.5062, 0.1783], ["S", "2i", 0.4529, 0.3452, 0.7116]], "relaxed_in": "r²SCAN+rVV10", "starting_structure": "a measured one from the Crystallography Open Database"}, "values": {"band_gap_eV": 3.32, "gap_type": "between opposite spins", "valence_top_at": "Γ", "conduction_bottom_at": "zone-boundary point k = (0, 0, 0.5)", "least_direct_gap_eV": 3.35, "least_direct_gap_at": "zone-boundary point k = (0, 0, 0.5)", "sizes_of_the_largest_moments_within_atomic_spheres_μB": {"Cu": 0.76}}, "ground_state": {"method": "r²SCAN+rVV10", "program": "dft", "energy_above_hull_meV_per_atom": 217, "band_gap_eV": 1.65, "magnetic_order": "ferromagnetic", "kind_of_order_is_decided_in_this_method": false}, "notes_on_the_results": {"notes": ["The valence top is in the minority spin, and the conduction bottom in the other.", "The remaining notes are on the crystal's structure and ground state.", "Its volume ends 7% smaller than in the measured structure from which it began. The calculation leaves out thermal and zero-point expansion.", "The magnetic order is undecided, since the lowest states are too close to rank with confidence. The spins lie 7.8 Å or more apart and hardly couple, so they would be paramagnetic at all but the lowest temperatures."]}, "run_times": {"this_property": ["HSE06 single point with band energies (63 atoms, 12 k-points, bands at 6 k-points, spin-polarised): 39 s on 16 vCPUs (AMD EPYC)."]}}